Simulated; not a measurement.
{"formula": "Cu2Ta3S6", "space_group": "Cmc2_1", "property": "orbital make-up of the electronic states", "method": {"name": "r²SCAN, with Löwdin's projections of the states", "program": "our DFT code", "known_error": "In our tests on 61 crystals, our DFT code and VASP agreed within 0.05 eV on a centre and 1 point on a share nine times in ten, but another choice of orbitals often changes a share by 10 to 60% of itself, and typically moves a centre by 0.1 eV, or by 0.3 for an early metal's d and 0.7 for a metal's p."}, "notes": ["Our DFT code projects the states on free atoms' orbitals, made orthogonal by Löwdin's method, and our own script averages over energy, so counts and shares are approximate.", "A shell's centre is the mean energy of the middle 80% of its filled states, over all its element's atoms, and its marks are the means around their 10% and 90% points. Its count includes its share of the bonds, so a formally empty shell has one too.", "Energies are from the Fermi level, and states are counted down to −12 eV, or −17 for Ta 5d and S 3p. A shell may have gaps between its marks, so its centre is a mean and needn't be a level. Weight in a distant band can pull a mark far out, and the centre too.", "Densities of states are of both spins, and are converged to about 5%, except beside narrow peaks and in dips. Those at the Fermi level are averaged over about 0.1 eV, so beside a steep edge they take in its tail.", "The rest of the states lies in shells that aren't named, such as most elements' outer s, or in no orbital, as between the atoms. Most metals' empty p shells aren't projected on, so their neighbours' counts and shares take in part of that weight.", "These states are calculated without spin–orbit coupling, which would split Ta 5d."], "structure": {"cell": {"a": 3.361, "b": 17.438, "c": 13.007}, "sites": [["Cu", "4a", 0, 0.0534, 0], ["Cu", "4a", 0, 0.2793, 0.073], ["Ta", "4a", 0, 0.0564, 0.7863], ["Ta", "4a", 0, 0.2784, 0.2868], ["Ta", "4a", 0, 0.3904, 0.7867], ["S", "4a", 0, 0.0547, 0.1683], ["S", "4a", 0, 0.0573, 0.4059], ["S", "4a", 0, 0.2782, 0.9041], ["S", "4a", 0, 0.2805, 0.6665], ["S", "4a", 0, 0.3859, 0.4082], ["S", "4a", 0, 0.3913, 0.1666]], "relaxed_in": "r²SCAN", "starting_structure": "a calculated one from the Materials Project"}, "values": {"filled_shells": {"Cu 3d": {"electrons_per_atom": 9.7, "centre_eV": -2.69, "lower_mark_eV": -4.7, "upper_mark_eV": -1.6}, "Ta 5d": {"electrons_per_atom": 4.0, "centre_eV": null, "lower_mark_eV": null, "upper_mark_eV": -0.4}, "S 3p": {"electrons_per_atom": 4.6, "centre_eV": -4.47, "lower_mark_eV": -6.7, "upper_mark_eV": -1.8}}, "states_at_the_fermi_level_per_eV_per_atom": 0.26, "mean_states_per_eV_per_atom_in_ranges_from_the_fermi_level": {"−1.5 to 0 eV": 0.41, "−0.3 to 0 eV": 0.31, "0 to 0.3 eV": 0.18, "0 to 1.5 eV": 0.061}, "shares_at_the_fermi_level_percent": {"Ta 5d": 66, "S 3p": 18, "Cu 3d": 9, "the rest": 7}, "states_at_the_fermi_level_per_eV_per_atom_of_its_element": {"Cu 3d": 0.13, "Ta 5d": 0.63, "S 3p": 0.087}}, "ground_state": {"method": "r²SCAN", "program": "our DFT code", "energy_above_hull_meV_per_atom": 0, "magnetic_order": "none"}, "notes_on_the_results": {"notes": ["Part of Ta 5d lies far down, among the s bands, which pull its lower mark down to −9.8 eV, and can pull its centre too, which comes out at −3.37 eV, so neither is given as a value.", "Within 1.5 eV of the Fermi level the density of states, per eV and atom and averaged over about 0.1 eV, is highest (0.71) at the lower end of that range. Unaveraged, it is under 0.002, as in a gap or a very light band, from about +1.27 to +1.52 eV."]}, "run_times": {"this_property": ["Our DFT code, r²SCAN single point with density of states (22 atoms, 363 k-points, 2,000-point k-mesh for the density of states): 3.5 min on 16 vCPUs (AMD EPYC)."]}}